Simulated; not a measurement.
{"formula": "Zr5Sn3", "space_group": "P6_3/mcm", "property": "relaxed structure and ground state", "method": {"name": "optB88-vdW", "program": "VASP 6.6.1", "in_general": "The crystal is relaxed with density functional theory in VASP, a plane-wave PAW code, using optB88-vdW, a nonlocal van der Waals functional, with spin. DFT starts from a learned potential's guess (PET-MAD or PET-OMat) where that lies near the starting structure, and from the starting structure too where the guess goes far. A few collinear magnetic orders are tried wherever a moment survives, and the relaxation keeps the starting symmetry unless such an order lowers it. All this is at 0 K, for perfectly ordered crystals, without zero-point energy, spin–orbit coupling or a Hubbard U. VASP gives the energies, forces and stresses, and our own optimiser moves the atoms and the cell, with the stress corrected for the finite cutoff."}, "values": {"volume_Å3_per_atom": 22.77, "density_g_per_cm3": 7.4, "formation_energy_eV_per_atom": -0.551, "band_gap_eV": 0.0, "magnetic_order": "none"}, "structure": {"cell": {"a": 8.524, "c": 5.79}, "sites": [["Zr", "4d", "1/3", "2/3", 0], ["Zr", "6g", 0.247, 0, 0.25], ["Sn", "6g", 0.6092, 0, 0.25]], "relaxed_in": "optB88-vdW", "starting_structure": "a calculated one from the Materials Project", "before_relaxation": {"space_group": "P6_3/mcm", "cell": {"a": 8.524, "c": 5.798}, "sites": [["Zr", "4d", "1/3", "2/3", 0], ["Zr", "6g", 0.2493, 0, 0.25], ["Sn", "6g", 0.6092, 0, 0.25]]}}, "notes_on_the_results": {"notes": ["Relaxed Zr₅Sn₃: space group P6_3/mcm, 16 atoms in the primitive cell, 22.77 Å³ per atom, 7.40 g/cm³", "Neighbours: Zr1 has 8 Zr (2 at 2.89 and 6 at 3.58 Å) and 6 Sn at 3.00 Å. Zr2 has 5 Sn (2 at 2.92, 1 at 3.09 and 2 at 3.14 Å) and 10 Zr (8 at 3.58 and 2 at 3.65 Å). Sn has 9 Zr at 2.92 to 3.14 Å and 2 Sn at 3.44 Å.", "Formation energy: −0.551 eV per atom, from hcp Zr (space group P6_3/mmc) and grey Sn (space group Fd-3m).", "Magnetism: no moments. No lower state came from starting with parallel spins. The first, coarse run had moments, which died in the relaxation.", "Band gap (optB88-vdW): none, so it is a metal. The density of states at the Fermi level, averaged over about 0.1 eV, is 0.57 per eV per atom."]}, "run_times": {"this_calculation": ["VASP, optB88-vdW single point, 4 runs (16 atoms): from 98 s (96 k-points, light settings) to 3.6 min (175 k-points) on 32 vCPUs, summing to 10 min.", "The learned potential PET-OMat, finite-difference Hessian to precondition DFT's relaxation, 3 runs (16 atoms): 11 to 16 s each on 4 vCPUs, summing to 40 s.", "VASP, optB88-vdW relaxation, 3 runs (16 atoms): from 8.7 min (175 k-points, 3 steps) to 10 min (80 k-points, spin-polarised, 4 steps) on 32 vCPUs, summing to 28 min.", "VASP, optB88-vdW single point with band energies (16 atoms, 175 k-points, bands at 64 k-points): 10 min on 32 vCPUs (AMD EPYC).", "Together these used 26 vCPU-hours."]}}